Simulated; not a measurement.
{"formula": "CaSc2Pd3", "space_group": "P4/mmm", "property": "Bader charges", "method": {"name": "r²SCAN, with Bader's analysis of the density", "program": "our DFT code", "known_error": "In our tests on over 100 crystals, our DFT code's and VASP's mean charges of an element differed by 0.01 e in the median, and by about 0.3 e at most, in perchlorates, where our DFT code's match a calculation with all the electrons."}, "notes": ["A Bader charge is not an oxidation state: in a salt it's usually smaller, and in an alloy it also counts how the atoms share the space.", "Our own script averages the atoms' charges, and gives any maximum of the density on a bond between two like atoms of a non-metal or metalloid to those atoms.", "Electrons between the atoms, as in an electride, count as an atom's unless the density has a maximum there."], "structure": {"cell": {"a": 3.337, "c": 10.323}, "sites": [["Ca", "1a", 0, 0, 0], ["Sc", "2g", 0, 0, 0.3407], ["Pd", "1d", 0.5, 0.5, 0.5], ["Pd", "2h", 0.5, 0.5, 0.2009]], "relaxed_in": "r²SCAN", "starting_structure": "a calculated one from the Alexandria database"}, "values": {"mean_charges_e": {"Ca": 1.32, "Sc": 1.6, "Pd": -1.51}, "mean_basin_volumes_Å3": {"Ca": 14.1, "Sc": 10.8, "Pd": 26.4}}, "ground_state": {"method": "r²SCAN", "program": "our DFT code", "energy_above_hull_meV_per_atom": 0, "magnetic_order": "none"}, "run_times": {"this_property": ["Our DFT code, r²SCAN single point with Bader charges (6 atoms, 726 k-points): 13 s on 4 vCPUs (AMD EPYC)."]}}